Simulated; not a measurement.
{"formula": "TiPtCu2", "space_group": "P2_1/m", "property": "optical response and colour of a metal", "method": {"name": "r²SCAN", "program": "dft", "known_error": "In our tests on 21 metals, its reflectance near 633 nm missed the measured one by 4 percentage points in the median, but by 19 to 28 in copper, TiN and AuAl₂, and in an earlier test by 38 in VN."}, "notes": ["The spectrum is that of independent particles, without local fields or spin–orbit coupling. The free electrons' damping isn't calculated, but taken as 0.1 eV. The transitions between bands are smeared by 0.1 eV, and their lifetimes, which would smooth peaks and dips, are left out.", "A reflectance is a flat surface's at normal incidence, and the colour is that of its mirror reflection in daylight. They and ε are means over polarisations. The film is free-standing and has that mean ε, and the sunlight is AM1.5G. The sphere is far smaller than the wavelength, and a value for a range is a mean over photon energy. The dip is the lowest clear local minimum from 390 to 750 nm, and its place is only rough.", "r²SCAN puts the filled d bands of Cu too high, so any transitions from them begin too low, in a true metal by some tenths of an eV.", "The lowest plasmon is taken as the first energy at which ε₁ rises through zero with an ε₂ under 2, or under 5 if that zero is sharp. The strongest peak of energy loss can lie far higher. Over 8 eV ε₁ often grazes zero, so the plasmon can be many eV wide, and another zero could have counted. Its energy hasn't been tested against measurement."], "values": {"unscreened_plasma_energy_of_free_electrons_eV": 3.69, "least_unscreened_plasma_energy_over_polarisations_eV": 3.37, "polarisation_of_plasmon_and_onset": "in the direction in which the crystal conducts best", "lowest_plasmon_eV": 12.51, "interband_onset_eV": null, "reflectance_percent": {"450 nm": 51, "550 nm": 55, "633 nm": 55, "650 nm": 55}, "permittivity_at_633_nm": {"ε1": 6.8, "ε2": 27}, "dip_in_reflectance": {"wavelength_nm": 410, "reflectance_percent": 50}, "interband_ε2": {"0.5 eV": 40, "0.75 eV": 37, "1 eV": 30, "1.25 eV": 25, "1.5 eV": 23, "2 eV": 26, "3 eV": 17, "5 eV": 8.2}, "colour_CIELAB": {"L*": 79, "a*": -1, "b*": 4, "C*": 4}, "sunlight_absorbed_by_an_opaque_piece_percent": 44, "daylight_through_a_10_nm_film_percent": 18, "width_of_hyperbolic_range_eV": 0.0, "absorption_of_a_small_sphere_in_water_um2_per_um3": {"400 to 700 nm": 12, "700 to 1350 nm": 4.4}, "mean_interband_ε2_from_800_to_2500_nm": 30}, "structure": {"cell": {"a": 4.637, "b": 4.462, "c": 5.259, "beta": 90.56}, "sites": [["Ti", "2e", 0.1546, 0.25, 0.2283], ["Pt", "2e", 0.6773, 0.25, 0.9936], ["Cu", "2e", 0.172, 0.25, 0.7197], ["Cu", "2e", 0.6647, 0.25, 0.4972]], "relaxed_in": "r²SCAN", "starting_structure": "a calculated one from the Alexandria database"}, "ground_state": {"method": "r²SCAN", "program": "dft", "energy_above_hull_meV_per_atom": 40, "magnetic_order": "none"}, "notes_on_the_results": {"notes": ["The free electrons' plasma energy is 3.69 eV (3.9 along b, 3.7 at 30° from c and 3.4 at 29° from a). The plasmon is given for light polarised in the direction in which the crystal conducts best. That polarisation's ε₁ first rises through zero at 0.84 eV, but with an ε₂ of 29 that is too damped to count as a plasmon. The lowest zero that is sharp, or has little loss, is the plasmon at 12.51 eV.", "For light polarised in the direction in which the crystal conducts best, the ε₂ of the transitions between bands is already over 1 at 0.3 eV, the lowest energy that is looked at, so no onset is given. A clear window, in which it stays under 1 just above the plasmon, is looked for only where the plasmon lies under 5 eV.", "At 633 nm, depending on the polarisation, the reflectance runs from 54 to 56%, a contrast of 2 points.", "The absorption of a small sphere of it in water has no strong, clear peak between 0.5 and 5 eV, but rises to 63 μm² per μm³ by 5 eV. The sphere's plasmon needs ε₁ near −3.5 and a small ε₂.", "From 0.54 eV to 1.66 eV, ε₁ is negative for one polarisation and positive for another, and that is the widest of several such stretches. But to count as hyperbolic it has to be larger in size than ε₂ in both, and no such range is 0.05 eV wide. Within that stretch it comes nearest at 1.44 eV, where ε is −6.1 + 29i nearly perpendicular to the ab plane and 19 + 22i at 5° from a."]}, "run_times": {"this_property": ["r²SCAN single point with independent-particle optics (8 atoms, 560 k-points, 280-point k-mesh for the optics, 125 bands, k·p interpolation between the k-points): 2.4 min on 4 vCPUs (AMD EPYC)."]}}